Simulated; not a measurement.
{"formula": "Tm6UO12", "space_group": "R-3", "property": "effective masses", "method": {"name": "r²SCAN without spin–orbit coupling or phonons, as the bare bands' conductivity masses, averaged over each edge's carriers at 300 K", "program": "Our DFT code and BoltzTraP2 26.3.1"}, "notes": ["A carrier's mass is the harmonic mean over directions.", "The distance to the next band is the least at one k-point, among the states within 0.1 eV of the edge.", "A density-of-states mass gives the effective density of states at 300 K, and can lie under the conductivity mass where a band isn't parabolic.", "Real 4f levels, which are left out, can lie within the gap, and then take the place of a band edge.", "Values are capped at 50 mₑ. A heavier mass is only rough, and the interpolation's noise can make it far too light.", "In reality an actinide's 5f bands are much changed by spin–orbit coupling and by correlation, which are left out, so the figures for any edge that is made of them are only a rough guide.", "Coordinates of k are in the reciprocal axes of the conventional cell.", "The remaining notes are on the crystal's structure and ground state.", "Tm is calculated as trivalent, with its 4f electrons held in the core, so their moment and levels are left out. Its PAW file is pslibrary's, regenerated with an added f projector that was set by agreement with VASP.", "Tm's empty 4f level may really lie below the conduction band, and narrow the gap.", "Where empty 5f levels set the gap, that in r²SCAN can be far narrower than a hybrid functional's, and we haven't tested it against measurement.", "With spin–orbit coupling a gap in r²SCAN is usually too narrow, so it needn't be nearer the real one than the gap without.", "The ground state's values with spin–orbit coupling are our DFT code's without it, plus the changes that VASP finds in r²SCAN, since our DFT code can't add it with our PAW files that hold 4f electrons in the core."], "caution": "Some of these results are doubtful; see the notes after them.", "values": {"electron_mass_mₑ": "over 50", "electron_masses_by_direction_mₑ": {"in the ab plane": "over 50", "along c": "over 50"}, "electron_density_of_states_mass_mₑ": 20, "effective_density_of_conduction_states_at_300_K_per_cm3": 2.3e+21, "conduction_bottom_at": "zone-boundary point k = (0, 1, 0.5)", "distance_to_the_next_conduction_band_eV": 0.73, "hole_mass_mₑ": 3.7, "hole_masses_by_direction_mₑ": {"in the ab plane": 3.0, "along c": 7.4}, "hole_density_of_states_mass_mₑ": 11, "effective_density_of_valence_states_at_300_K_per_cm3": 9.1e+20, "valence_top_at": "near k = (0.55, 0.27, 0.08)", "distance_to_the_next_valence_band_eV": 0.01}, "structure": {"cell": {"a": 9.787, "c": 9.18}, "sites": [["Tm", "18f", 0.0356, 0.2499, 0.6403], ["U", "3a", 0, 0, 0], ["O", "18f", 0.029, 0.2187, 0.3964], ["O", "18f", 0.0331, 0.1976, 0.8851]], "relaxed_in": "r²SCAN", "starting_structure": "a calculated one from the Open Quantum Materials Database"}, "ground_state": {"method": "r²SCAN", "program": "our DFT code", "energy_above_hull_meV_per_atom": 0, "magnetic_order_without_4f_moments": "none"}, "notes_on_the_results": {"notes": ["Electrons, whose edge lies at the zone-boundary point k = (0, 1, 0.5): 97 mₑ in the ab plane and 93 along c, with a harmonic mean of 96. Their density-of-states mass, with all bands and valleys, is 20.1 mₑ. At the edge's own wavevector, the next band lies 0.79 eV higher. Among the states within 0.1 eV of the edge, that vertical distance falls to about 0.73 eV.", "The remaining notes are on the crystal's structure and ground state.", "The ground state's band edges weren't searched for again with spin–orbit coupling, so its gap with that may be too wide."], "on_the_method": {"known_error": "We have no test on bands as narrow as its electrons' and holes', whose masses depend strongly on the functional, and whose real carriers often hop as small polarons."}}, "run_times": {"this_property": ["Our DFT code, r²SCAN single point with band energies, 5 runs (19 atoms, 54 k-points): from 8 s (bands at 46 k-points) to 26 s (bands at 320 k-points) on 16 vCPUs (AMD EPYC), summing to 1.7 min.", "Our DFT code, r²SCAN single point with band energies (19 atoms, 54 k-points, bands at 1 k-point): 11 s on 4 vCPUs (AMD EPYC).", "BoltzTraP2, band interpolation and Boltzmann transport (19 atoms, 6 bands, 569 irreducible k-points): 9 s on 4 vCPUs (AMD EPYC).", "Together these used 28 vCPU-minutes."]}}